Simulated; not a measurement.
{"formula": "GaAs", "space_group": "F-43m", "property": "a dopant's or impurity's charge states, levels and formation energy", "of": {"defect": "Nb on Ga's site"}, "series": ["Guests on Ga's site in GaAs (F-43m)", "Nb on Ga's site in different crystals"], "results": {"r²SCAN": {"method": {"name": "r²SCAN supercell at one k-point, searched from several starting structures in PBEsol, corrected for its size, and set against HSE06's band edges, with the energies of the states that are stable or nearly so from a larger supercell of 128 atoms at four k-points", "program": "VASP 6.6.1 for the supercells and the alignment of the band edges, and our DFT code for the host's permittivities, gap in HSE06 and competing phases, with our own scripts for the search, the relaxations and the size correction", "known_error": "As it's run here, against 33 measured levels of 4d and 5d metals on a site (21 in Si or Ge), this method was 0.18 eV off on average, or 14% of the gap (35% at worst), and mostly too high, where guessing mid-gap is 26% off. Any that it didn't find in the gap (5) count as at its edge. That passed our mark. The tests of the method as it's run here weren't blind: the calculation, and our rules for which values count, were refined after results on those cases had been seen, though nothing was fitted to them. Formation energies were checked only for 8 interstitial 3d metals in Si, and were 0.43 eV (16%) from measured ones on average, and mostly too low.", "formation_energies": "They are VASP's, all shifted by under 0.01 eV, which is our DFT code's difference from it on single points at a charge of 0, each with its own elements. That is because VASP's PAW files here are lighter."}, "values": {"host_band_gap_in_HSE06_eV": 1.36, "stable_charges": [1, 0], "transition_levels": [{"charges": "+1/0", "above_valence_band_eV": 0.29, "below_conduction_band_eV": 1.06}], "formation_energy_with_fermi_level_at_valence_band_top_eV": {"+2": 2.12, "+1": 2.07, "0": 2.37, "-1": 4.05, "-2": 6.06}, "formation_energy_with_fermi_level_in_mid_gap_eV": 2.37, "growth_for_these_energies": {"favours_the_defect": "most", "chemical_potentials_from_elements_at_0_K_eV": {"Nb": -1.35, "Ga": -0.67}, "in_equilibrium_with": ["solid NbAs from the Materials Project"]}, "unpaired_electrons": {"+1": 1, "0": 2}, "capture_of_a_carrier": {"check_of_the_relaxation_energy": {"method": "r²SCAN in VASP, on its own structures, corrected for each cell's size", "in_the_first_supercell_at_one_k_point_eV": 0.13, "in_128_atoms_with_four_k_points_eV": 0.1}, "charge_before": 1, "captures": "electron", "zero_phonon_line_eV": 1.06, "relaxation_energy_eV": 0.13, "mean_phonon_energy_meV": 25, "huang_rhys_factor": 5.2, "classical_barrier_to_nonradiative_capture_eV": 1.66, "emission_peak_if_radiative_eV": 0.93, "emission_width_at_300_K_eV": 0.2}}, "bader_charges": {"method": "Bader's partition of r²SCAN's density in our DFT code, on VASP's structures and spins, in units of e. They are usually much smaller than formal charges.", "by_the_cell's_charge": {"+1": {"guest": 1.36, "atom_that_it_replaces": 0.77, "nearest_neighbours": [{"element": "As", "count": 4, "mean_charge": -0.86, "in_the_perfect_crystal": -0.77}]}, "0": {"guest": 1.22, "atom_that_it_replaces": 0.77, "nearest_neighbours": [{"element": "As", "count": 4, "mean_charge": -0.88, "in_the_perfect_crystal": -0.77}]}}}, "second_code": {"method": "Our DFT code repeated the stable states in r²SCAN as single points on VASP's structures and spins, with its own PAW files and its own energies of the elements. It then searched each for a lower electronic state, with the spin free and the atoms held. The structures, the band edges, any change in a larger supercell and any hydrogen-like estimate are taken from the first calculation, so those aren't checked.", "levels_above_valence_band": {"(+1/0)": {"VASP_eV": 0.29, "dft_eV": 0.29, "difference_as_percent_of_the_gap": -0.1}}, "formation_energy_from_the_elements_in_mid_gap": {"VASP_eV": 1.69, "dft_eV": 1.69, "difference_as_percent": -0.1}, "search_by_charge": {"+1": "It found no state more than 0.05 eV lower.", "0": "It found no state more than 0.05 eV lower."}}}, "HSE06": {"method": {"name": "HSE06 supercell at one k-point, with the atoms relaxed from where r²SCAN left them after a search in PBEsol, and corrected for its size, with r²SCAN's changes of energy in a larger supercell of 128 atoms at four k-points", "program": "Our DFT code, after the semilocal runs in VASP 6.6.1, with our own scripts for the search, the relaxations and the size correction", "known_error": "As it's run here, against 33 measured levels of 4d and 5d metals on a site (21 in Si or Ge), this method was 0.12 eV off on average, or 10% of the gap (32% at worst), and mostly too high, where guessing mid-gap is 26% off. Any that it didn't find in the gap (6) count as at its edge. That passed our mark. The tests of the method as it's run here weren't blind: the calculation, and our rules for which values count, were refined after results on those cases had been seen, though nothing was fitted to them."}, "values": {"host_band_gap_eV": 1.36, "stable_charges": [1, 0], "transition_levels": [{"charges": "+1/0", "above_valence_band_eV": 0.27, "below_conduction_band_eV": 1.09}], "capture_of_a_carrier": {"check_of_the_relaxation_energy": {"method": "r²SCAN in VASP, on its own structures, corrected for each cell's size", "in_the_first_supercell_at_one_k_point_eV": 0.13, "in_128_atoms_with_four_k_points_eV": 0.1}, "charge_before": 1, "captures": "electron", "zero_phonon_line_eV": 1.09, "relaxation_energy_eV": 0.13, "mean_phonon_energy_meV": 26, "huang_rhys_factor": 4.9, "classical_barrier_to_nonradiative_capture_eV": 1.8, "emission_peak_if_radiative_eV": 0.96, "emission_width_at_300_K_eV": 0.2}}}, "DD-RSH-CAM": {"method": {"name": "DD-RSH-CAM supercell at one k-point, with the atoms relaxed from where r²SCAN left them after a search in PBEsol, and corrected for its size, with r²SCAN's changes of energy in a larger supercell of 128 atoms at four k-points", "program": "Our DFT code, after the semilocal runs in VASP 6.6.1, with our own scripts for the search, the relaxations and the size correction", "known_error": "As it's run here, against 31 measured levels of 4d and 5d metals on a site (21 in Si or Ge), this method was 0.17 eV off on average, or 13% of the gap (32% at worst), and mostly too high, where guessing mid-gap is 25% off. Any that it didn't find in the gap (6) count as at its edge. That passed our mark. It gave no value for 2 more. The tests of the method as it's run here weren't blind: the calculation, and our rules for which values count, were refined after results on those cases had been seen, though nothing was fitted to them."}, "values": {"host_band_gap_eV": 1.57, "stable_charges": [1, 0], "transition_levels": [{"charges": "+1/0", "above_valence_band_eV": 0.27, "below_conduction_band_eV": 1.3}], "capture_of_a_carrier": {"check_of_the_relaxation_energy": {"method": "r²SCAN in VASP, on its own structures, corrected for each cell's size", "in_the_first_supercell_at_one_k_point_eV": 0.13, "in_128_atoms_with_four_k_points_eV": 0.1}, "charge_before": 1, "captures": "electron", "zero_phonon_line_eV": 1.3, "relaxation_energy_eV": 0.13, "mean_phonon_energy_meV": 26, "huang_rhys_factor": 4.9, "classical_barrier_to_nonradiative_capture_eV": 2.62, "emission_peak_if_radiative_eV": 1.17, "emission_width_at_300_K_eV": 0.2}}}}, "formation_energy_from_the_elements_in_mid_gap": {"about": "The guest comes from its element at 0 K, and any atom that it replaces returns to its own, so no compound limits their chemical potentials. The Fermi level is in the middle of HSE06's gap, and each method has its own lowest charge there. The elements have r²SCAN's structures and magnetic orders in each method, but for weak moments and moves worth under 0.05 eV, and any change that r²SCAN found in a larger supercell is added in each. Unless it's noted otherwise, the r²SCAN and rev-vdW-DF2 values are VASP's, shifted by our DFT code's difference from it on single points in r²SCAN. The HSE06 value comes from the same code and supercells as its levels, with no dispersion forces. The rev-vdW-DF2 value comes from single points in VASP on r²SCAN's structures and spins, at each charge within 0.5 eV of the lowest in r²SCAN. HSE06's and rev-vdW-DF2's formation energies haven't been checked against measurements. HSE06's value rests on elemental Nb, and a hybrid is poorly suited to a metal with partly filled d bands.", "r²SCAN": {"program": "VASP, shifted towards our DFT code", "charge": 0, "energy_eV": 1.69}, "HSE06": {"program": "our DFT code", "charge": 0, "energy_eV": 1.76, "by_charge_with_fermi_level_at_valence_band_top_eV": {"+1": 1.49, "0": 1.76}}, "rev-vdW-DF2": {"program": "VASP, shifted towards our DFT code", "charge": 0, "energy_eV": 2.13}, "agreement": {"on_the_sign": "they agree", "spread_eV": 0.44, "spread_as_percent_of_the_mean_size": 24}}, "explaining_quantities": {"about": "These are for the first supercell, and the charges that came out stable, except those whose energy is only an estimate. Each functional relaxes from the last one's structure, and stops once it's predicted to gain under 8 meV more (16 in r²SCAN, after its first step), so distances may be a few hundredths of an Å off its own minimum, or still the last one's. One k-point can split bonds that should be equal, by as much as 6% for a soft centre in a narrow gap, and so a splitting of that size doesn't show a real distortion. A guest's move off its site may be false too. Orbitals are Kohn–Sham ones at the supercell's one k-point, which misses the band edges, and count from that functional's own valence-band top with no correction for the cell's charge, so they aren't transition levels. The nearest atoms needn't all be bonded.", "host_band_edges_on_r²SCAN's_structure_with_the_mean_potentials_aligned": {"r²SCAN": {"valence_band_top_eV": 0.0, "conduction_band_bottom_eV": 0.93}, "HSE06": {"valence_band_top_eV": -0.17, "conduction_band_bottom_eV": 1.19}}, "host_static_permittivity_in_r²SCAN_principal_values": [13.6, 13.6, 13.6], "r²SCAN": {"moments_and_shares": "within VASP's atomic spheres", "nearest_atoms_of_the_replaced_atom_Å": {"As": [2.45, 2.45, 2.45, 2.45]}, "by_charge": {"+1": {"nearest_atoms_Å": {"As": [2.53, 2.53, 2.53, 2.53]}, "largest_move_of_a_host_atom_Å": 0.14, "the_cell's_moment_μB": 1, "moment_on_the_guest_μB": 0.73, "highest_filled_orbital": {"eV": -0.05, "percent_on_the_guest": 63}, "lowest_empty_orbital": {"eV": 0.4, "percent_on_the_guest": 69}}, "0": {"nearest_atoms_Å": {"As": [2.54, 2.54, 2.55, 2.56]}, "guest_off_its_site_Å": 0.08, "largest_move_of_a_host_atom_Å": 0.13, "the_cell's_moment_μB": 2, "moment_on_the_guest_μB": 1.32, "highest_filled_orbital": {"eV": 0.22, "percent_on_the_guest": 68}, "lowest_empty_orbital": {"eV": 1.52, "percent_on_the_guest": 39}}}}, "HSE06": {"moments_and_shares": "Hirshfeld's and Voronoi's, in our DFT code", "nearest_atoms_of_the_replaced_atom_Å": {"As": [2.45, 2.45, 2.45, 2.45]}, "by_charge": {"+1": {"nearest_atoms_Å": {"As": [2.51, 2.51, 2.52, 2.52]}, "largest_move_of_a_host_atom_Å": 0.13, "the_cell's_moment_μB": 1, "moment_on_the_guest_μB": 0.83, "highest_filled_orbital": {"eV": -0.29, "percent_on_the_guest": 34}, "lowest_empty_orbital": {"eV": 0.89, "percent_on_the_guest": 56}}, "0": {"nearest_atoms_Å": {"As": [2.52, 2.52, 2.54, 2.54]}, "guest_off_its_site_Å": 0.08, "largest_move_of_a_host_atom_Å": 0.11, "the_cell's_moment_μB": 2, "moment_on_the_guest_μB": 1.54, "highest_filled_orbital": {"eV": 0.01, "percent_on_the_guest": 53}, "lowest_empty_orbital": {"eV": 1.9, "percent_on_the_guest": 32}}}}, "DD-RSH-CAM": {"moments_and_shares": "Hirshfeld's and Voronoi's, in our DFT code", "nearest_atoms_of_the_replaced_atom_Å": {"As": [2.45, 2.45, 2.45, 2.45]}, "by_charge": {"+1": {"nearest_atoms_Å": {"As": [2.5, 2.5, 2.51, 2.51]}, "largest_move_of_a_host_atom_Å": 0.12, "the_cell's_moment_μB": 1, "moment_on_the_guest_μB": 0.84, "highest_filled_orbital": {"eV": -0.3, "percent_on_the_guest": 22}, "lowest_empty_orbital": {"eV": 0.94, "percent_on_the_guest": 55}}, "0": {"nearest_atoms_Å": {"As": [2.51, 2.51, 2.53, 2.54]}, "guest_off_its_site_Å": 0.09, "largest_move_of_a_host_atom_Å": 0.11, "the_cell's_moment_μB": 2, "moment_on_the_guest_μB": 1.55, "highest_filled_orbital": {"eV": -0.05, "percent_on_the_guest": 51}, "lowest_empty_orbital": {"eV": 1.95, "percent_on_the_guest": 31}}}}}, "structure": {"host": {"relaxed_in": "r²SCAN", "relaxed_by": "our DFT code", "cell": {"a": 5.668}, "sites": [["Ga", "4a", 0, 0, 0], ["As", "4c", 0.25, 0.25, 0.25]], "starting_structure": "a measured one from the Crystallography Open Database"}, "defect_in_r²SCAN": {"supercell_vectors_Å": [[-8.502, 0.0, 8.502], [0.0, 8.502, 8.502], [-8.502, 8.502, 0.0]], "the_16_nearest_atoms_from_the_guest_by_charge_Å": {"+1": [["As", 1.5, -1.39, -1.49], ["As", -1.53, -1.38, 1.47], ["As", 1.4, 1.59, 1.39], ["As", -1.41, 1.57, -1.4], ["Ga", 0.0, -2.76, 2.85], ["Ga", -0.04, -2.76, -2.88], ["Ga", 2.88, -2.77, 0.01], ["Ga", -2.9, -2.76, -0.04], ["Ga", 2.83, 0.1, 2.83], ["Ga", -2.86, 0.1, -2.86], ["Ga", 2.85, 0.15, -2.88], ["Ga", -2.89, 0.15, 2.86], ["Ga", 2.83, 2.98, -0.05], ["Ga", -0.05, 2.98, 2.84], ["Ga", -2.86, 2.97, 0.03], ["Ga", 0.01, 2.97, -2.87]], "0": [["As", 1.48, -1.42, -1.49], ["As", -1.5, -1.42, 1.48], ["As", 1.44, 1.54, 1.44], ["As", -1.45, 1.53, -1.45], ["Ga", 0.0, -2.79, 2.86], ["Ga", 2.86, -2.79, 0.0], ["Ga", -0.02, -2.78, -2.87], ["Ga", -2.87, -2.78, -0.02], ["Ga", 2.84, 0.09, 2.84], ["Ga", -2.86, 0.08, 2.85], ["Ga", 2.85, 0.08, -2.86], ["Ga", -2.86, 0.09, -2.86], ["Ga", 2.84, 2.92, -0.02], ["Ga", -0.01, 2.92, 2.84], ["Ga", -2.85, 2.92, 0.0], ["Ga", -0.01, 2.92, -2.85]]}}}, "notes": {"on all the methods": ["Charges from +2 to −4 were calculated, in a supercell of 54 atoms whose images lie 12.0 Å apart. There, at one mean-value k-point, away from Γ, VASP relaxed 55 defect structures with PBEsol, and then, with r²SCAN, the best at each charge that the defect held. A relaxation stops, often at its first step in the second functional, once it is predicted to gain under 4 meV more in the first or 8 meV in the second (16 after its first step), and that gain is counted. One that runs out of steps may have up to 50 meV left. The size correction (after Kumagai and Oba) uses a static permittivity of 13.6. Of the structures in PBEsol, 16 began from random distortions, at charges of +2, +1, 0 and −1. Where PBEsol left other forms near the best there, the lowest few were relaxed in r²SCAN too. Last, seven in PBEsol began from the best structure of a nearby charge. That stage found no clearly lower state that is counted.", "Only the nearest neighbours are listed, so longer bonds may be left out.", "Every value leaves out spin–orbit coupling, which in r²SCAN narrows the host's gap by 0.11 eV (11%).", "The host was relaxed with its symmetry kept. On a coarser k-mesh that both codes took, VASP's gap with the supercell's PAW files differs from our DFT code's in HSE06 by −0.016 eV (−1.2%), and in DD-RSH-CAM by −0.075 eV (−4.7%). The conduction-band bottom is set by our DFT code's gap, so depths below it from VASP's cells would change by as much against VASP's own.", "DD-RSH-CAM's share of exact exchange comes from the electronic permittivity in r²SCAN, and wasn't made self-consistent. Fitted to the screening in the random-phase approximation on r²SCAN's bands, its inverse range is 1.20 Å⁻¹.", "The search can still miss a lower structure. In 91 settled defects of a random sample, twelve further random starting structures at each charge that they held lowered the least energy at some Fermi level by over 0.1 eV in 11, in r²SCAN's first supercell. The median of those falls was 0.4 eV (17% of the gap), and the largest 1.9 eV. Counting unstable charges too, 27 of 424 states fell by over 0.1 eV. This record's values include no such further random structures.", "To scale any error here, 0.1 eV is 7.4% of this crystal's gap in HSE06. The tests and other runs of ours that the methods' notes cite mostly used earlier builds of the programs."], "on r²SCAN": ["Aligned by the mean electrostatic potential, HSE06's valence-band top lies 0.17 eV below r²SCAN's, and its conduction-band bottom 0.25 eV above r²SCAN's, whose gap is 0.93 eV with the supercell's settings. Unless it is said below, a deep level stays put while those edges move, so its depth changes by that edge's shift.", "With r²SCAN, VASP also relaxed the states that are stable or nearly so in a larger supercell, of 128 atoms whose images lie 16.0 Å apart, and corrected them likewise. That changed their energies by +0.04 eV at +2, +0.07 eV at +1 and +0.04 eV at 0. In that cell they and the perfect crystal were last relaxed with four k-points in place of one, which by itself changed their energies by up to 0.03 eV. The results include those changes, while the structures and the relaxation that follows a capture are the first cell's. Any other charge takes the change of the nearest one that was repeated. Counting from the valence-band top, the first cell alone gave (+1/0) at 0.32 eV.", "No negative state was found to be stable in the gap (though the crossing (0/−1) lies only 0.33 eV inside the conduction band).", "At a charge of +1, with one unpaired electron and 80% of the atoms' spin on one Nb, it has 4 As at 2.53 Å, where Ga had 4 As at 2.45 Å. At a charge of 0, with two unpaired electrons and 81% of the atoms' spin on one Nb, it has 4 As at 2.55 Å, where Ga had 4 As at 2.45 Å.", "At a charge of +1 the defect can capture an electron from the conduction-band bottom, which frees 1.06 eV. The atoms then move, by 1.4 amu^½ Å in mass-weighted distance, and give 0.13 eV to phonons, so the emission peaks at 0.93 eV. Of that relaxation, 0.02 eV is the correction for the cell's size, mostly for the ions' polarisation beyond it. The motion and its forces are only those within the cell. By the forces that set off that motion, the phonons' mean energy is 25 meV, and so the Huang–Rhys factor is 5.2. That makes the band 0.13 eV wide at half its height in the cold, and 0.20 eV at 300 K. The two states' parabolas cross 1.7 eV up, which is the classical barrier to capture without light. Any error in HSE06's gap passes into these energies. Stiff modes rule the phonons' mean energy, so the Huang–Rhys factor is a lower bound. This isn't the light of a transition within Nb's own d or f shells, which wasn't calculated. In our tests of an earlier version of this method in GaN, emission peaks were 0.15 to 0.9 eV too low, or 4 to 26% of its gap.", "Where Nb has a partly filled d or f shell, its levels are less sure, since r²SCAN misplaces such a shell.", "With the Fermi level at the valence-band top, the formation energy is 8.23 eV at a charge of −3 and 10.19 eV at −4. By these runs those charges are never stable, and in a larger cell the defect may not keep them.", "The chemical potentials rest on energies at 0 K in r²SCAN, by our DFT code, of the elements, the host and any competing phases, each relaxed within its symmetry and searched for lower magnetic states in small cells. Those phases were picked from lists of known and predicted crystals by earlier calculations and learned potentials' estimates, so one may have been missed. Unmeasured cells that seem to be only the host with a little of the guest weren't counted.", "The formation energy depends only on the difference between the two chemical potentials, and other pairs may give the same."], "on HSE06": ["Our DFT code then relaxed the perfect cell and seven of the defect's structures in HSE06, on the same lattice. The perfect cell's atoms hardly moved. The valence-band top is the perfect cell's highest level, moved by HSE06's step from its k-point to the true top, and the gap of 1.4 eV is HSE06's by our DFT code.", "At each structure's end our DFT code searched for a lower electronic state, with the net spin free. The atoms were held in that search, so it can miss a state that is lower only once they have moved. For the states that count it found none more than 0.03 eV lower.", "With r²SCAN, VASP also relaxed the states that are stable or nearly so in a larger supercell, of 128 atoms whose images lie 16.0 Å apart, and corrected them likewise. That changed their energies by +0.04 eV at +2, +0.07 eV at +1 and +0.04 eV at 0. In that cell they and the perfect crystal were last relaxed with four k-points in place of one, which by itself changed their energies by up to 0.03 eV. HSE06 wasn't run in that cell, and its energies at those charges are given the same changes. Any other charge takes the change of the nearest one that was repeated.", "As the Fermi level rises through the gap, the defect's charge goes from +1 to 0. (+1/0) lies 0.27 eV above the valence-band top and 1.09 eV below the conduction-band bottom. No negative state was found to be stable in the gap (though the crossing (0/−1) lies only 0.34 eV inside the conduction band).", "Counting from the valence-band top, the study from r²SCAN's energies, in the same gap, has (+1/0) at 0.29 eV.", "At a charge of +1, with one unpaired electron and 82% of the atoms' spin on one Nb, it has 4 As at 2.51 Å, where Ga had 4 As at 2.45 Å. At a charge of 0, with two unpaired electrons and 77% of the atoms' spin on one Nb, it has 4 As at 2.53 Å, where Ga had 4 As at 2.45 Å.", "The defect's own relaxation in HSE06 gained 0.01 eV at +2, 0.01 eV at +1, 0.01 eV at 0, 0.01 eV at −1, 0.01 eV at −2, 0.01 eV at −3 and 0.01 eV at −4.", "At a charge of +1 the defect can capture an electron from the conduction-band bottom, which frees 1.09 eV. The atoms then move, by 1.5 amu^½ Å in mass-weighted distance, and give 0.13 eV to phonons, so the emission peaks at 0.96 eV. Of that relaxation, 0.02 eV is the correction for the cell's size, mostly for the ions' polarisation beyond it. The motion and its forces are only those within the cell. By the forces that set off that motion, the phonons' mean energy is 26 meV, and so the Huang–Rhys factor is 4.9. That makes the band 0.14 eV wide at half its height in the cold, and 0.20 eV at 300 K. The two states' parabolas cross 1.8 eV up, which is the classical barrier to capture without light. Any error in HSE06's gap passes into these energies. Stiff modes rule the phonons' mean energy, so the Huang–Rhys factor is a lower bound. This isn't the light of a transition within Nb's own d or f shells, which wasn't calculated. This hybrid's light, as it's calculated here, wasn't checked against measurement.", "Where Nb has a partly filled d or f shell, its levels are less sure, since its starting structures and spins come from semilocal functionals, and a hybrid too can misplace such a shell."], "on DD-RSH-CAM": ["Our DFT code then relaxed the perfect cell and seven of the defect's structures in DD-RSH-CAM, on the same lattice. The perfect cell's atoms hardly moved. The valence-band top is the perfect cell's highest level, moved by DD-RSH-CAM's step from its k-point to the true top, and the gap of 1.6 eV is DD-RSH-CAM's by our DFT code. DD-RSH-CAM's share of exact exchange falls from 100% at short range to 9% at long range, which is the inverse of the crystal's electronic permittivity, and is half way between at 0.4 Å.", "At each structure's end our DFT code searched for a lower electronic state, with the net spin free. The atoms were held in that search, so it can miss a state that is lower only once they have moved. For the states that count it found none more than 0.03 eV lower.", "With r²SCAN, VASP also relaxed the states that are stable or nearly so in a larger supercell, of 128 atoms whose images lie 16.0 Å apart, and corrected them likewise. That changed their energies by +0.04 eV at +2, +0.07 eV at +1 and +0.04 eV at 0. In that cell they and the perfect crystal were last relaxed with four k-points in place of one, which by itself changed their energies by up to 0.03 eV. DD-RSH-CAM wasn't run in that cell, and its energies at those charges are given the same changes. Any other charge takes the change of the nearest one that was repeated.", "As the Fermi level rises through the gap, the defect's charge goes from +1 to 0. (+1/0) lies 0.27 eV above the valence-band top and 1.30 eV below the conduction-band bottom. No negative state was found to be stable in the gap (though the crossing (0/−1) lies only 0.16 eV inside the conduction band).", "Counting from the valence-band top, the study from r²SCAN's energies, in HSE06's gap of 1.4 eV, has (+1/0) at 0.29 eV. That puts (+1/0) 1.06 eV below HSE06's conduction-band bottom.", "At a charge of +1, with one unpaired electron and 83% of the atoms' spin on one Nb, it has 4 As at 2.51 Å, where Ga had 4 As at 2.45 Å. At a charge of 0, with two unpaired electrons and 77% of the atoms' spin on one Nb, it has 4 As at 2.52 Å, where Ga had 4 As at 2.45 Å.", "The defect's own relaxation in DD-RSH-CAM gained 0.02 eV at +2, 0.02 eV at +1, 0.02 eV at 0, 0.01 eV at −1, 0.02 eV at −2, 0.03 eV at −3 and 0.04 eV at −4.", "At a charge of +1 the defect can capture an electron from the conduction-band bottom, which frees 1.30 eV. The atoms then move, by 1.5 amu^½ Å in mass-weighted distance, and give 0.13 eV to phonons, so the emission peaks at 1.17 eV. Of that relaxation, 0.02 eV is the correction for the cell's size, mostly for the ions' polarisation beyond it. The motion and its forces are only those within the cell. By the forces that set off that motion, the phonons' mean energy is 26 meV, and so the Huang–Rhys factor is 4.9. That makes the band 0.14 eV wide at half its height in the cold, and 0.20 eV at 300 K. The two states' parabolas cross 2.6 eV up, which is the classical barrier to capture without light. Any error in DD-RSH-CAM's gap passes into these energies. Stiff modes rule the phonons' mean energy, so the Huang–Rhys factor is a lower bound. This isn't the light of a transition within Nb's own d or f shells, which wasn't calculated. This hybrid's light, as it's calculated here, wasn't checked against measurement.", "Where Nb has a partly filled d or f shell, its levels are less sure, since its starting structures and spins come from semilocal functionals, and a hybrid too can misplace such a shell."]}, "run_times": ["HSE06 single point, with a search for lower states, in our DFT code (54 atoms): 153 s on 8 vCPUs (AMD EPYC).", "HSE06 relaxation, with a search for lower states, in our DFT code (54 atoms): 97 s on 8 vCPUs (AMD EPYC).", "HSE06 band edges of the host in our DFT code (2 atoms): 4 s on 16 vCPUs (AMD EPYC).", "HSE06 relaxation, with a search for lower states, in our DFT code, 7 runs (54 atoms): 12 to 23 s each on one H200.", "DD-RSH-CAM single point, with a search for lower states, in our DFT code (54 atoms): 197 s on 8 vCPUs (AMD EPYC).", "DD-RSH-CAM relaxation, with a search for lower states, in our DFT code (54 atoms): 93 s on 8 vCPUs (AMD EPYC).", "DD-RSH-CAM band edges of the host in our DFT code (2 atoms): 6 s on 16 vCPUs (AMD EPYC).", "DD-RSH-CAM relaxation, with a search for lower states, in our DFT code, 7 runs (54 atoms): 20 to 50 s each on one H200.", "HSE06 single point, with a search for lower states, in our DFT code (54 atoms): 13 s on one H200.", "DD-RSH-CAM single point, with a search for lower states, in our DFT code (54 atoms): 20 s on one H200.", "HSE06 single point of a reference in our DFT code, 2 runs (1 to 4 atoms): 20 to 23 s each on 8 vCPUs (AMD EPYC).", "r²SCAN single point, with a search for lower states, in our DFT code, 3 runs (54 atoms): 32 to 93 s each on 8 vCPUs (AMD EPYC).", "r²SCAN single point of a reference in our DFT code, 2 runs (1 to 4 atoms): 4 s each on 8 vCPUs (AMD EPYC)."]}